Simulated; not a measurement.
{"formula": "AgGaSe2", "space_group": "I-42d", "property": "refractive index and optical absorption", "method": {"name": "r²SCAN by independent particles, moved to HSE06's gap, without excitons, local fields, phonons or spin–orbit coupling", "program": "dft", "known_error": "In our tests on 54 crystals with direct gaps over 1.2 eV, it missed the refractive index measured below the gap by 3% on average, while Abbe numbers were about a quarter too high, and absorption near the edge was often only half the measured."}, "notes": ["The onsets share the error of HSE06's gap. In our tests on 80 compounds of Cu or Ag, HSE06 missed the measured gap by 0.35 eV on average, and was usually too narrow.", "The remaining notes are on the crystal's structure and ground state.", "r²SCAN puts Cu's and Ag's filled d levels too high, so such a compound's gap is typically 0.6 to 1.1 eV too narrow, and can close."], "caution": "Some of these results are doubtful; see the notes after them.", "structure": {"cell": {"a": 6.016, "c": 10.995}, "sites": [["Ag", "4a", 0, 0, 0], ["Ga", "4b", 0, 0, 0.5], ["Se", "8d", 0.2823, 0.25, 0.125]], "relaxed_in": "r²SCAN", "starting_structure": "a measured one from the Crystallography Open Database"}, "values": {"refractive_index_at_long_wavelengths": 2.68, "electronic_permittivity": 7.17, "refractive_index_at_589_nm": 2.96, "refractive_index_at_589_nm_by_polarisation": {"across c": 3.0, "along c": 2.87}, "birefringence_at_long_wavelengths": 0.038, "birefringence_at_589_nm": 0.132, "abbe_number": null, "onset_of_direct_absorption_at_1_per_μm_eV": 1.56, "onset_above_band_gap_eV": 0.16, "onset_of_direct_absorption_at_10_per_μm_eV": 2.72, "direct_absorption_at_589_nm_per_μm": 5.1, "efficiency_of_an_ideal_solar_cell_0.5_μm_thick_by_direct_absorption_percent": 28.5}, "measured": ["The measured refractive index is 2.684, for light of 1,045 nm polarised along c (quoted by Sun et al., Molecules, 2023).", "The measured refractive index is 2.704, for light of 1,045 nm polarised in the basal plane (quoted by Sun et al., Molecules, 2023).", "An index that is measured with visible or near-infrared light lies above its long-wavelength limit, and the more so the nearer the light is to the gap.", "Measured: electronic permittivity 6.8 (chalcopyrite).", "Measured: electronic permittivity 6.8 (298 K).", "Measured: refractive index 2.8 (chalcopyrite).", "Measured: refractive index 2.701 (at 1064 nm, in the basal plane, 298 K).", "Measured: refractive index 2.56 (chalcopyrite, single crystal, at 10600 nm, along c).", "Measured: refractive index 2.61 (single crystal, at 5300 nm, in the basal plane, 293 K).", "Measured: refractive index 2.558 (chalcopyrite, single crystal, at 10600 nm, along c).", "Measured: refractive index 2.591 (chalcopyrite, single crystal, at 10600 nm, in the basal plane).", "Measured: refractive index 2.586 (single crystal, along c, long-wavelength electronic limit n_inf, extrapolated).", "Measured: size of the birefringence 0.033 (at 10600 nm).", "Measured: size of the birefringence 0.0328 (ne < no).", "Measured: size of the birefringence 0.033 (single crystal, negative (ne < no))."], "ground_state": {"method": "r²SCAN", "program": "dft", "energy_above_hull_meV_per_atom": 0, "magnetic_order": "none"}, "notes_on_the_results": {"notes": ["Every transition is moved up by 0.56 eV, which makes the least direct gap 1.40 eV, as in HSE06. That is also its band gap.", "The transition across r²SCAN's least direct gap, at Γ, is allowed: its Kane energy 2|p|²/m is 2.7 eV, as a mean over polarisations (0.00 across c and 8.1 along c).", "Some polarisation reaches 1 per μm at 1.42 eV, and at 1.68 eV all of them do, a spread of 0.26 eV. By axis, it is first reached at 1.68 eV across c and 1.42 eV along c.", "Up to 8 eV, the mean ε₂, smoothed, has peaks of 6.5 at 3.3 eV, 6.5 at 4.0 eV, 9.2 at 5.7 eV and 8.3 at 7.2 eV.", "Light of 589 nm lies above the direct gap, so the index there is the real part of a complex one, which we haven't tested and which can change fast with the wavelength. The mean index rises by 0.0915 from 656 to 486 nm, for an Abbe number of 21.4, which doesn't count, since the crystal absorbs at or near those wavelengths.", "Sunlight (AM1.5G) offers 32.8 mA/cm² above the band gap of 1.40 eV, of which a film 500 nm thick on a mirror, with no reflection at its front, absorbs 28.2. With only the radiative loss of a perfect absorber with that gap, a film's efficiency would be 28.5%."]}, "run_times": {"this_property": ["HSE06 single point with band energies (8 atoms, 75 k-points, bands at 2 k-points): 69 s on 16 vCPUs (AMD EPYC).", "r²SCAN single point with independent-particle optics, 2 runs (8 atoms, 200 k-points): 26 s (1 k-point for the optics, 13 empty bands) and 7.9 min (37 empty bands) on 4 vCPUs (Intel Xeon).", "Together these used 52 vCPU-minutes."]}}